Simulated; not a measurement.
{"formula": "ScMgIn", "space_group": "P3m1", "property": "orbital make-up of the electronic states", "method": {"name": "r²SCAN, with Löwdin's projections of the states", "program": "our DFT code", "known_error": "In our tests on 61 crystals, our DFT code and VASP agreed within 0.05 eV on a centre and 1 point on a share nine times in ten, but another choice of orbitals often changes a share by 10 to 60% of itself, and typically moves a centre by 0.1 eV, or by 0.3 for an early metal's d and 0.7 for a metal's p."}, "notes": ["Our DFT code projects the states on free atoms' orbitals, made orthogonal by Löwdin's method, and our own script averages over energy, so counts and shares are approximate.", "A shell's centre is the mean energy of the middle 80% of its filled states, over all its element's atoms, and its marks are the means around their 10% and 90% points. Its count includes its share of the bonds, so a formally empty shell has one too.", "Energies are from the Fermi level, and states are counted down to −17 eV. A shell may have gaps between its marks, so its centre is a mean and needn't be a level. Weight in a distant band can pull a mark far out, and the centre too.", "Densities of states are of both spins, and are converged to about 5%, except beside narrow peaks and in dips. Those at the Fermi level are averaged over about 0.1 eV, so beside a steep edge they take in its tail.", "The rest of the states lies in shells that aren't named, such as most elements' outer s, or in no orbital, as between the atoms. Most metals' empty p shells aren't projected on, so their neighbours' counts and shares take in part of that weight.", "The d shell of Sc is wide enough to take in part of the neighbours' states, so its weight in the filled states and at the Fermi level can be too high.", "These states are calculated without spin–orbit coupling, which would split In 5p."], "values": {"filled_shells": {"Sc 3d": {"electrons_per_atom": 2.0, "centre_eV": -1.65, "lower_mark_eV": -4.6, "upper_mark_eV": -0.3}, "In 5s": {"electrons_per_atom": 1.4, "centre_eV": -6.11, "lower_mark_eV": -7.8, "upper_mark_eV": -3.0}, "In 5p": {"electrons_per_atom": 3.1, "centre_eV": -2.49, "lower_mark_eV": -5.2, "upper_mark_eV": -0.8}}, "states_at_the_fermi_level_per_eV_per_atom": 0.52, "mean_states_per_eV_per_atom_in_ranges_from_the_fermi_level": {"−1.5 to 0 eV": 0.46, "−0.3 to 0 eV": 0.37, "0 to 0.3 eV": 0.71, "0 to 1.5 eV": 1.08}, "shares_at_the_fermi_level_percent": {"Sc 3d": 61, "In 5p": 19, "In 5s": 2, "the rest": 18}, "states_at_the_fermi_level_per_eV_per_atom_of_its_element": {"Sc 3d": 0.95, "In 5s": 0.035, "In 5p": 0.29}}, "structure": {"cell": {"a": 4.949, "c": 6.263}, "sites": [["Sc", "1a", 0, 0, 0], ["Sc", "1b", "1/3", "2/3", 0.3207], ["Mg", "1a", 0, 0, 0.5017], ["Mg", "1c", "2/3", "1/3", 0.6854], ["In", "1b", "1/3", "2/3", 0.8084], ["In", "1c", "2/3", "1/3", 0.1988]], "relaxed_in": "r²SCAN", "starting_structure": "a calculated one from the Alexandria database"}, "ground_state": {"method": "r²SCAN", "program": "our DFT code", "energy_above_hull_meV_per_atom": 42, "magnetic_order": "none"}, "notes_on_the_results": {"notes": ["Within 1.5 eV of the Fermi level the density of states, per eV and atom and averaged over about 0.1 eV, is highest (2.00) at +1.35 eV. Within 1.5 eV of the Fermi level it is lowest (0.30) at −0.35 eV.", "The remaining notes are on the crystal's structure and ground state.", "Another structure of this formula, one from Alexandria in space group P6_3/mmc, lies 38 meV per atom below the crystal."]}, "run_times": {"this_property": ["Our DFT code, r²SCAN single point with density of states (6 atoms, 384 k-points, 2,475-point k-mesh for the density of states): 25 s on 16 vCPUs (Intel Xeon)."]}}